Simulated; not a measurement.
{"formula": "BiInO3", "space_group": "Pna2_1", "property": "piezoelectric response", "method": {"name": "r²SCAN, from the Berry phases and stresses of strained cells, the Born charges and the vibrations at Γ, at 0 K", "program": "dft", "known_error": "In our tests of r²SCAN on three crystals like wurtzite, d₃₃ was 2 to 20% from the measured one, and a soft crystal's coefficients, or those whose electrons' and atoms' parts largely cancel, can be much further off."}, "notes": ["The coefficients are the independent ones of one domain, in Voigt's notation, with x along a and y in the plane of a and b. e is for a held strain, and d for a free crystal.", "The values leave out spin–orbit coupling.", "The remaining notes are on the crystal's structure and ground state.", "With spin–orbit coupling a gap in r²SCAN is usually too narrow, so it needn't be nearer the real one than the gap without."], "structure": {"cell": {"a": 5.964, "b": 5.624, "c": 8.437}, "sites": [["Bi", "4a", 0.062, 0.0049, 0], ["In", "4a", 0.0023, 0.5024, 0.2208], ["O", "4a", 0.0457, 0.6109, 0.4619], ["O", "4a", 0.1671, 0.163, 0.2253], ["O", "4a", 0.2046, 0.1971, 0.6427]], "relaxed_in": "r²SCAN", "starting_structure": "a calculated one from the Materials Project"}, "values": {"largest_longitudinal_e_C_per_m2": 2.87, "largest_longitudinal_d_pC_per_N": 38.2, "largest_shear_d_pC_per_N": 40.5, "size_of_hydrostatic_d_pC_per_N": 22.7, "largest_longitudinal_g_mV_m_per_N": 145, "largest_thickness_coupling_k2_percent": 31.5, "largest_shear_thickness_coupling_k2_percent": 18.3, "largest_clamped_film_e31f_C_per_m2": 1.9, "largest_harvesting_figure_GPa": 15.5, "e_C_per_m2": {"e15": 0.13, "e24": -0.54, "e31": 0.44, "e32": 0.94, "e33": 2.87}, "d_pC_per_N": {"d15": 2.0, "d24": -10.0, "d31": -14.9, "d32": -0.6, "d33": 38.2}, "elastic_constants_GPa": {"C11": 200, "C12": 98.1, "C13": 91.0, "C22": 187, "C23": 65.9, "C33": 112, "C44": 54.4, "C55": 62.8, "C66": 54.2}}, "ground_state": {"method": "r²SCAN", "program": "dft", "energy_above_hull_meV_per_atom": 29, "magnetic_order": "none"}, "notes_on_the_results": {"notes": ["The longitudinal e is largest in size along c, at +2.87 C/m². Of that, −0.34 comes from the electrons with the atoms held, and +3.21 from the atoms' shifts.", "A plate's most nearly longitudinal thickness vibration has a coupling k² of up to 31.5%, with the plate's normal along c. Along it, the static permittivity with the cell held is 18.1, and the stiffness against stretching is 112 GPa. A shear thickness vibration's k² is up to 18.3%, with the normal along (x, y, z) = (0.52, 0.00, 0.85).", "In a film that its substrate holds in the plane, the transverse coefficient e₃₁,f, which is the charge on its faces for a stretch in the plane, is up to 1.90 C/m² in size, with the film's normal along c. The harvesting figure e₃₁,f²/ε is up to 15.5 GPa, with the normal along c, where the film's relative permittivity is 26.5.", "In size, the largest longitudinal d is 38.2 pC/N, along c. The largest voltage coefficient g of a plate with electrodes on its faces, which is d over the free crystal's permittivity, both along its normal, is 145 mV m/N, along c. The largest shear coefficient of any cut is 40.5 pC/N in size, with the field along (x, y, z) = (0.58, 0.00, 0.81), and the shear in a plane that contains the field. The hydrostatic coefficient, which is the polarisation that an equal pressure on all sides gives, is 22.7 pC/N in size. For a field along the polar axis, in whichever sense gives the larger result, the least of the three principal strain coefficients is −14.9 pC/N.", "The remaining notes are on the crystal's structure and ground state.", "Without spin–orbit coupling, a wide gap in r²SCAN of an oxide of Bi is typically within about 10% of the measured edge of absorption."]}, "run_times": {"this_property": ["r²SCAN DFPT Γ-point phonons, permittivity and Born charges with their ground state (20 atoms, 36 k-points, 144-point k-mesh for the field's response in a reduced basis): 6.2 min on 16 vCPUs (AMD EPYC).", "r²SCAN single point with Berry-phase polarisation, 7 runs (20 atoms, 75 k-points): 37 s to 2.0 min each on 4 vCPUs, summing to 8.9 min.", "Together these used 2.3 vCPU-hours."]}}